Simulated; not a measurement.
{"formula": "Sr2RhIr3Si4", "space_group": "P-4m2", "property": "band gap", "method": {"name": "HSE06, without phonons or spin–orbit coupling", "program": "dft", "known_error": "In our tests HSE06 closed several narrow gaps, of up to 0.3 eV, and an optical one of 0.75 eV. A zero can also be false where the real crystal has a lower symmetry."}, "values": {"band_gap_eV": 0.0, "band_gap_with_spin_orbit_eV": null}, "structure": {"cell": {"a": 4.183, "c": 10.057}, "sites": [["Sr", "2g", 0, 0.5, 0.252], ["Rh", "1a", 0, 0, 0], ["Ir", "1b", 0.5, 0.5, 0], ["Ir", "2g", 0, 0.5, 0.6246], ["Si", "1c", 0.5, 0.5, 0.5], ["Si", "1d", 0, 0, 0.5], ["Si", "2g", 0, 0.5, 0.8779]], "relaxed_in": "r²SCAN", "starting_structure": "a calculated one from the Alexandria database"}, "ground_state": {"method": "r²SCAN", "program": "dft", "energy_above_hull_meV_per_atom": 73, "band_gap_eV": 0.0, "band_gap_with_spin_orbit_eV": 0.0, "magnetic_order": "none"}, "notes_on_the_results": {"notes": ["HSE06 with spin–orbit coupling wasn't run, since so plain a metal would have no gap with it either."]}, "run_times": {"this_property": ["HSE06 single point with band energies (10 atoms, 147 k-points, bands at 11 k-points): 40 s on 16 vCPUs (AMD EPYC)."]}}